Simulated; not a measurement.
{"formula": "Co3MnTe4", "space_group": "P-43m", "property": "orbital make-up of the electronic states", "method": {"name": "r²SCAN, with Löwdin's projections of the states", "program": "our DFT code", "known_error": "In our tests on 61 crystals, our DFT code and VASP agreed within 0.05 eV on a centre and 1 point on a share nine times in ten, but another choice of orbitals often changes a share by 10 to 60% of itself, and typically moves a centre by 0.1 eV, or by 0.3 for an early metal's d and 0.7 for a metal's p."}, "notes": ["Our DFT code projects the states on free atoms' orbitals, made orthogonal by Löwdin's method, and our own script averages over energy, so counts and shares are approximate.", "A shell's centre is the mean energy of the middle 80% of its filled states, over all its element's atoms, and its marks are the means around their 10% and 90% points. Its count includes its share of the bonds, so a formally empty shell has one too.", "Energies are from the Fermi level, and states are counted down to −12 eV, or −17 for Te 5s and Te 5p. A shell may have gaps between its marks, so its centre is a mean and needn't be a level. Weight in a distant band can pull a mark far out, and the centre too.", "Densities of states are of both spins, and are converged to about 5%, except beside narrow peaks and in dips. Those at the Fermi level are averaged over about 0.1 eV, so beside a steep edge they take in its tail.", "The rest of the states lies in shells that aren't named, such as most elements' outer s, or in no orbital, as between the atoms. Most metals' empty p shells aren't projected on, so their neighbours' counts and shares take in part of that weight.", "These states are calculated without spin–orbit coupling, which would split Te 5p.", "The remaining notes are on the crystal's structure and ground state.", "r²SCAN can give a metal moments that are too large, or that the real one lacks, and can choose the wrong order.", "r²SCAN puts the magnetic metals Cr, Fe and Co too low in energy beside many of their compounds, so this crystal's energy above the hull may be too high."], "caution": "The crystal's structure or ground state is in some doubt; see the notes after the results.", "values": {"filled_shells": {"Co 3d": {"electrons_per_atom": 7.6, "centre_eV": -2.88, "lower_mark_eV": -4.5, "upper_mark_eV": -1.1}, "Mn 3d": {"electrons_per_atom": 5.6, "centre_eV": -3.14, "lower_mark_eV": -4.6, "upper_mark_eV": -1.3}, "Te 5s": {"electrons_per_atom": 1.9, "centre_eV": -11.57, "lower_mark_eV": -12.1, "upper_mark_eV": -8.4}, "Te 5p": {"electrons_per_atom": 4.6, "centre_eV": -3.12, "lower_mark_eV": -5.0, "upper_mark_eV": -1.1}}, "states_at_the_fermi_level_per_eV_per_atom": 0.15, "mean_states_per_eV_per_atom_in_ranges_from_the_fermi_level": {"−1.5 to 0 eV": 0.75, "−0.3 to 0 eV": 0.077, "0 to 0.3 eV": 0.48, "0 to 1.5 eV": 0.68}, "shares_at_the_fermi_level_percent": {"Co 3d": 73, "Te 5p": 16, "Mn 3d": 3, "Te 5s": 1, "the rest": 8}, "states_at_the_fermi_level_per_eV_per_atom_of_its_element": {"Co 3d": 0.29, "Mn 3d": 0.034, "Te 5s": 0.002, "Te 5p": 0.048}}, "structure": {"cell": {"a": 5.941}, "sites": [["Co", "3c", 0, 0.5, 0.5], ["Mn", "1b", 0.5, 0.5, 0.5], ["Te", "4e", 0.2405, 0.2405, 0.2405]], "relaxed_in": "r²SCAN", "starting_structure": "a guess, made by putting other elements into a known structure and scaling its cell"}, "ground_state": {"method": "r²SCAN", "program": "our DFT code", "energy_above_hull_meV_per_atom": 120, "magnetic_order": "antiferromagnetic"}, "notes_on_the_results": {"notes": ["Within 1.5 eV of the Fermi level the density of states, per eV and atom and averaged over about 0.1 eV, is highest (1.35) at −1.40 eV. Within 1.5 eV of the Fermi level it is lowest (0.076) at −0.15 eV.", "The remaining notes are on the crystal's structure and ground state.", "Started from a learned potential's guess instead, DFT relaxes the crystal into another form, with space group Cm and 25.76 Å³ per atom, which is 6 meV per atom lower, and which the energy above the hull doesn't count.", "In its magnetic order, a distortion strains the crystal by up to 2.2% and shifts atoms by up to 0.08 Å, which is averaged out in the structure that is given.", "The ground state's bands, in r²SCAN, touch or overlap only slightly, and that functional can close a real gap."]}, "run_times": {"this_property": ["Our DFT code, r²SCAN single point with density of states (16 atoms, 108 k-points, 726-point k-mesh for the density of states, spin-polarised): 2.7 min on 16 vCPUs (AMD EPYC)."]}}